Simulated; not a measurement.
{"formula": "CrPd5Se", "space_group": "P4/mmm", "property": "electric field gradients and quadrupole couplings", "method": {"name": "r²SCAN", "program": "dft", "known_error": "In our tests on 74 crystals, none a known magnet or with a U, 83 quadrupole couplings lay typically 10% from the measured ones, but small ones can be far off, and in four salts with nearly degenerate d orbitals Fe's Mössbauer splittings were mostly 1.6 to 3 times too large."}, "notes": ["The gradients are those of the magnetic state, whose order, uneven filling of the orbitals or slight distortion can give a site a gradient or an asymmetry that the structure's symmetry forbids.", "The remaining notes are on the crystal's structure and ground state.", "r²SCAN can give a metal moments that are too large, or that the real one lacks, and can choose the wrong order."], "caution": "Some of these results are doubtful; see the notes after them.", "structure": {"cell": {"a": 3.96, "c": 7.102}, "sites": [["Cr", "1a", 0, 0, 0], ["Pd", "1c", 0.5, 0.5, 0], ["Pd", "4i", 0, 0.5, 0.2733], ["Se", "1d", 0.5, 0.5, 0.5]], "relaxed_in": "r²SCAN", "starting_structure": "a calculated one from the Alexandria database"}, "values": {"sites": null}, "ground_state": {"method": "r²SCAN", "program": "dft", "energy_above_hull_meV_per_atom": 45, "magnetic_order": "antiferromagnetic"}, "notes_on_the_results": {"notes": ["The gradients are for atoms at rest. Vzz is the tensor's principal value of largest size, in 10²¹ V/m², and η its asymmetry. C_Q is the size of eQVzz/h, for ⁵³Cr, which has spin 3/2 and Q = −150 mb (Stone, IAEA, INDC(NDS)-0833, 2021). A site's number counts its element's sites in the structure's order. None is given as a value, since a gradient at Cr didn't settle.", "The gradient at Cr didn't settle, since its Vzz of about −0.06 changes by 0.08 on a coarser mesh of k-points.", "Vzz at other sites: Pd1 −1.39, Pd2 −2.66 (with η = 0.87, so of unsure sign), Se +2.97. Vzz at Pd is unsure, since it's what is left of large parts that cancel, on which our codes have disagreed.", "At another element's site that isn't called unsure, a coarser mesh of k-points may change the gradient by up to a quarter, or by 0.04 × 10²¹ V/m² where it is small."]}, "run_times": {"this_property": ["r²SCAN single point with electric field gradients, 2 runs (14 atoms, spin-polarised): 30 s (392 k-points) and 52 s (864 k-points) on 16 vCPUs (AMD EPYC)."]}}